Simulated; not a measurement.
{"title": "Ir dissolved in Al₃Sc", "series": ["Guests in Al₃Sc, on the Al site", "Guests in Al₃Sc, on the Sc site", "Ir in intermetallic compounds, on a host atom's site"], "method": "Plane-wave PAW DFT in our DFT code, in a neutral periodic cell of the ideal crystal, of fixed size, at 0 K, with no zero-point energy or spin–orbit coupling. The learned potential PET-OMat-S 1.0 proposed starting structures, and gives none of the values. r²SCAN relaxed them with quicker settings: a 2×2×2 k-mesh, a smearing of 0.2 eV, coarser grids, larger cores for a host's late metals, and plane waves that fade out around 390 eV. r²SCAN's energies are single points at those structures, on a 6×6×6 mesh (interpolated from a coarser one) with that cutoff at 570 eV and a search for lower electronic and magnetic states, and are extrapolated from a smearing of 0.1 eV to none. PBEsol, RPBE and optB86b-vdW gave single points on the coarse mesh, with spin only where r²SCAN has moments and with those structures stretched to each one's own lattice, and take r²SCAN's correction for the mesh.", "definitions": "A solution energy is that of putting one guest atom in the crystal, and is positive where that costs energy. The guest comes from face-centred cubic Ir. A removed host atom goes to a reservoir at either of two limits. Each is where the host meets that pure element (face-centred cubic Al; hexagonal close-packed Sc) or, if that comes first, where the other element's vacancies cost nothing. Each method has its own limits, which are named as in r²SCAN. These are outer bounds, which ignore antisites, the host's other compounds and any that the guest would form. A relaxation volume is by how much the defect would swell a free crystal, from the cell's pressure. The strain energy is roughly what that swelling would take off the solution energy, and hasn't been taken off. A route's highest saddle includes the making of any vacancy, and so is its activation energy in equilibrium, along its easiest direction. Routes and sites that aren't listed aren't compared, and may be lower.", "known_errors": "These solution energies haven't been checked against measurements. In compounds, activation energies were on average 51% off the measured ones, and 9 of 10 were too high. That misses our mark for the values. In tests, a final mesh 1.6 times as dense moved 9 solution energies by 0.03 eV on average (0.9% of their size, and 0.06 eV at most). Cells of twice the size moved 15 solution energies by 0.05 eV on average (1.4% of their size, and 0.19 eV at most). VASP in our DFT code's place moved 9 solution energies by 0.01 eV on average (0.3% of their size, and 0.03 eV at most).", "host": {"name": "Al₃Sc", "structure": "Cu₃Au type", "space_group": "Pm-3m (221)", "r²SCAN lattice constants, Å": [4.087, 4.087, 4.087], "r²SCAN bulk modulus, GPa": 94, "supercell": "108 sites, at least 12.26 Å from their images", "formation energy, eV per atom": {"r²SCAN": -0.49, "PBEsol": -0.47, "RPBE": -0.44, "optB86b-vdW": -0.48}, "r²SCAN mean Bader charges, e": {"Al": -0.42, "Sc": 1.26}, "r²SCAN chemical potentials, in eV from the pure elements'": {"Al-rich": {"Al": 0.0, "Sc": -1.97}, "Sc-rich": {"Al": -0.66, "Sc": 0.0}}}, "sites": {"on the Al site": {"solution energy, eV": {"against pure Al": {"r²SCAN": -1.4, "PBEsol": -1.15, "RPBE": -1.26, "optB86b-vdW": -1.19}, "Al-rich": {"r²SCAN": -1.4, "PBEsol": -1.15, "RPBE": -1.26, "optB86b-vdW": -1.19}, "Sc-rich": {"r²SCAN": -2.06, "PBEsol": -1.78, "RPBE": -1.84, "optB86b-vdW": -1.83}}, "agreement": "r²SCAN, PBEsol, RPBE and optB86b-vdW put its value against pure Al from -1.40 to -1.15 eV, a spread of 18% of r²SCAN's value.", "in r²SCAN": {"guest's nearest atoms' distances, Å": {"Al": [2.76, 2.76, 2.76, 2.76, 2.76, 2.76, 2.76, 2.76], "Sc": [2.95, 2.95, 2.95, 2.95]}, "guest's Bader charge, e": -3.49, "guest's Bader volume, Å³": 31.9, "guest's moment, μB": 0.0, "relaxation volume, Å³": -3.6, "those distances in the perfect crystal, Å": {"Al": [2.89, 2.89, 2.89, 2.89, 2.89, 2.89, 2.89, 2.89], "Sc": [2.89, 2.89, 2.89, 2.89]}, "guest's distance from the site, Å": 0.0, "largest move of a host atom, Å": 0.13, "strain energy of the fixed cell, eV": 0.0, "atoms around the guest (x y z from it, Å)": "Al -1.95 0.00 1.94; Al 0.00 1.95 1.94; Al 0.00 -1.95 1.94; Al 1.96 0.00 1.94; Al -1.95 0.00 -1.95; Al 0.00 1.95 -1.95; Al 0.00 -1.95 -1.95; Al 1.95 0.00 -1.95; Sc -2.08 2.08 0.00; Sc -2.08 -2.09 0.00; Sc 2.09 2.08 0.00; Sc 2.09 -2.09 0.00"}}, "on the Sc site": {"solution energy, eV": {"against pure Sc": {"r²SCAN": 1.38, "PBEsol": 1.49, "RPBE": 1.13, "optB86b-vdW": 1.4}, "Al-rich": {"r²SCAN": -0.58, "PBEsol": -0.4, "RPBE": -0.62, "optB86b-vdW": -0.52}, "Sc-rich": {"r²SCAN": 1.38, "PBEsol": 1.49, "RPBE": 1.13, "optB86b-vdW": 1.4}}, "agreement": "r²SCAN, PBEsol, RPBE and optB86b-vdW put its value against pure Sc from 1.13 to 1.49 eV, a spread of 26% of r²SCAN's value.", "in r²SCAN": {"guest's nearest atoms' distances, Å": {"Al": [2.47, 2.47, 2.47, 2.47, 2.83, 2.84, 2.84, 2.84]}, "guest's Bader charge, e": -3.75, "guest's Bader volume, Å³": 33.4, "guest's moment, μB": 0.0, "relaxation volume, Å³": -2.4, "those distances in the perfect crystal, Å": {"Al": [2.89, 2.89, 2.89, 2.89, 2.89, 2.89, 2.89, 2.89, 2.89, 2.89, 2.89, 2.89]}, "guest's distance from the site, Å": 0.76, "largest move of a host atom, Å": 0.16, "strain energy of the fixed cell, eV": 0.0, "atoms around the guest (x y z from it, Å)": "Al -2.08 0.00 1.32; Al 0.00 2.09 1.31; Al 0.00 -2.09 1.31; Al 2.09 0.00 1.31; Al -1.93 1.93 -0.76; Al -1.93 -1.93 -0.77; Al 1.93 1.93 -0.77; Al 1.93 -1.93 -0.77; Sc 0.00 0.00 3.35; Al -1.97 0.00 -2.77; Al 0.00 1.97 -2.77; Al 0.00 -1.97 -2.77; Al 1.97 0.00 -2.77"}}}, "compared": {"Al-rich": {"lowest of these sites": {"r²SCAN": "Al site", "PBEsol": "Al site", "RPBE": "Al site", "optB86b-vdW": "Al site"}, "each route's highest saddle over the guest on its lowest site, eV": {"by Al vacancies": {"r²SCAN": 3.51, "PBEsol": 3.57, "RPBE": 3.11, "optB86b-vdW": 3.35}}}, "Sc-rich": {"lowest of these sites": {"r²SCAN": "Al site", "PBEsol": "Al site", "RPBE": "Al site", "optB86b-vdW": "Al site"}, "each route's highest saddle over the guest on its lowest site, eV": {"by Al vacancies": {"r²SCAN": 2.85, "PBEsol": 2.94, "RPBE": 2.53, "optB86b-vdW": 2.71}}}}, "run_times": ["r²SCAN relaxation of the perfect supercell, in our DFT code (108 atoms): 33 s on 16 vCPUs (AMD EPYC).", "r²SCAN single points at the full cutoff, on the fine mesh with a search for lower electronic states, and on the coarse mesh, in our DFT code, 3 runs (108 atoms): 932 to 2,918 s each on 16 vCPUs (Intel Xeon).", "single points in PBEsol, RPBE, optB86b-vdW, in our DFT code, 3 runs (108 atoms): 152 to 302 s each on 8 vCPUs (AMD EPYC, Intel Xeon).", "relaxations of a reference crystal or molecule in each functional, in our DFT code, 8 runs (1 to 4 atoms): 6 to 34 s each on 8 vCPUs (AMD EPYC).", "a search for single sites' forms with the learned potential PET-OMat-S 1.0, which only proposes structures, 2 runs (108 atoms): 53 to 107 s each on 4 vCPUs (AMD EPYC).", "r²SCAN relaxations of one site, in our DFT code, 2 runs (108 atoms): 394 to 931 s each on 8 vCPUs (Intel Xeon)."]}